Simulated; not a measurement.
{"formula": "Ba2PbB6O12", "space_group": "R-3", "property": "Bader charges", "method": {"name": "r²SCAN, with Bader's analysis of the density", "program": "our DFT code", "known_error": "In our tests on over 100 crystals, our DFT code's and VASP's mean charges of an element differed by 0.01 e in the median, and by about 0.3 e at most, in perchlorates, where our DFT code's match a calculation with all the electrons."}, "notes": ["Sites are numbered by element in the order of the structure's list, and are given only where an element's atoms differ by 0.05 e or more.", "A Bader charge is not an oxidation state: in a salt it's usually smaller, and in an alloy it also counts how the atoms share the space.", "Our own script averages the atoms' charges, and gives any maximum of the density on a bond between two like atoms of a non-metal or metalloid to those atoms.", "The values leave out spin–orbit coupling.", "The remaining notes are on the crystal's structure and ground state.", "The gap in r²SCAN is typically 20 to 30% too narrow, by our tests.", "With spin–orbit coupling a gap in r²SCAN is usually too narrow, so it needn't be nearer the real one than the gap without."], "structure": {"cell": {"a": 7.23, "c": 18.66}, "sites": [["Ba", "6c", 0, 0, 0.2033], ["Pb", "3a", 0, 0, 0], ["B", "18f", 0.0394, 0.2134, 0.5801], ["O", "18f", 0.0059, 0.2631, 0.9077], ["O", "18f", 0.0377, 0.2069, 0.4174]], "relaxed_in": "r²SCAN", "starting_structure": "a calculated one from the Materials Cloud three-dimensional crystals database, as copied in the data set Massive Atomic Diversity"}, "values": {"mean_charges_e": {"Ba": 1.69, "Pb": 1.49, "B": 2.41, "O": -1.61}, "charges_of_unlike_sites_e": {"O1": -1.57, "O2": -1.65}, "mean_basin_volumes_Å3": {"Ba": 25.4, "Pb": 21.8, "B": 1.7, "O": 16.6}}, "ground_state": {"method": "r²SCAN", "program": "our DFT code", "energy_above_hull_meV_per_atom": 10, "magnetic_order": "none"}, "run_times": {"this_property": ["Our DFT code, r²SCAN single point with Bader charges (21 atoms, 5×5×5 k-mesh): 28 s on 4 vCPUs (AMD EPYC)."]}}